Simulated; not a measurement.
{"formula": "Ba5Nb4O15", "space_group": "P-3m1", "property": "Seebeck coefficient against doping and temperature", "of": {"carriers": "electrons"}, "method": {"name": "Boltzmann equation at a constant relaxation time, on HSE06's bands with spin–orbit coupling, as our own script fitted them to its levels and r²SCAN's", "program": "The DFT code and BoltzTraP2 26.3.1", "known_error": "In our only tests with gaps over 1 eV in r²SCAN, on three oxides and TiCoSb, whose gaps reach 2.2 eV, it fell short of all 14 measured coefficients, typically by a third. Our checks add no k-points between the lines that a note describes, so a value can occasionally be off by several times what they show, above all where many bands cross near an edge, as in a supercell."}, "notes": ["Each mass is that of one parabolic band with as many electrons and the same conductivity or Seebeck coefficient.", "While one sign of carrier conducts, the coefficient depends on how the relaxation time changes with energy, and not on its length. The second set of values has scattering in proportion to the density of states, which in doped crystals missed measurements by more, nearly always falling short, and sometimes had the wrong sign.", "Doping only moves the Fermi level in the static crystal's bands, which is crude at 10²¹ per cm³. Phonon drag and polarons are left out, and whether the crystal can be so doped or so heated isn't calculated.", "The remaining notes are on the crystal's structure and ground state.", "In a wide-gap oxide of Ti, V, Nb, Ta, Mo or W, the gap in r²SCAN is typically 0 to 15% below the measured edge of absorption, by our tests."], "caution": "Some of these results are doubtful; see the notes after them.", "values": {"net_doping_per_cm3": [1e+18, 1e+19, 1e+20, 1e+21], "seebeck_coefficient_microvolt_per_K": {"300 K": [-552, -356, -184, -106], "600 K": [-706, -509, -319, -160], "900 K": [-772, -574, -378, -192]}, "seebeck_coefficient_with_scattering_by_density_of_states_microvolt_per_K": {"300 K": [-474, -279, -106, -44], "600 K": [-601, -404, -218, -109], "900 K": [-698, -500, -309, -168]}, "seebeck_coefficient_by_axis_microvolt_per_K": {"a": {"300 K": [-554, -358, -186, -106], "600 K": [-708, -510, -320, -160], "900 K": [-773, -575, -379, -193]}, "c": {"300 K": [-463, -265, -76, null], "600 K": [-570, -373, null, null], "900 K": [null, null, null, null]}}, "conductivity_over_relaxation_time_1e18_per_ohm_m_s": {"300 K": [0.017, 0.17, 1.5, 13], "600 K": [0.014, 0.14, 1.4, 13], "900 K": [0.013, 0.13, 1.3, 13]}, "conductivity_over_relaxation_time_by_axis_1e18_per_ohm_m_s": {"a": {"300 K": [0.025, 0.25, 2.2, 20], "600 K": [0.021, 0.21, 2.0, 20], "900 K": [0.02, 0.2, 2.0, 20]}, "c": {"300 K": [0.0013, 0.012, 0.071, null], "600 K": [0.00043, 0.0042, null, null], "900 K": [null, null, null, null]}}, "fermi_level_above_the_conduction_band_bottom_eV": {"300 K": [-0.1, -0.04, 0.03, 0.16], "600 K": [-0.27, -0.15, -0.03, 0.13], "900 K": [-0.48, -0.3, -0.11, 0.1]}, "conductivity_mass_in_electron_masses": {"300 K": [1.6, 1.7, 1.9, 2.1], "600 K": [2.0, 2.0, 2.0, 2.1], "900 K": [2.1, 2.1, 2.1, 2.2]}, "seebeck_mass_in_electron_masses": {"300 K": [1.6, 1.6, 1.8, 3.9], "600 K": [2.6, 2.6, 2.8, 3.4], "900 K": [2.9, 2.9, 2.9, 3.0]}, "highest_power_factor_over_relaxation_time_1e10_W_per_m_K2_s": {"300 K": 15, "600 K": 34, "900 K": 48}, "doping_at_that_power_factor_per_cm3": {"300 K": 1e+21, "600 K": 1e+21, "900 K": 1e+21}, "seebeck_coefficient_at_that_power_factor_microvolt_per_K": {"300 K": -106, "600 K": -160, "900 K": -192}, "gap_of_these_bands_eV": 4.13}, "structure": {"cell": {"a": 5.812, "c": 11.82}, "sites": [["Ba", "1a", 0, 0, 0], ["Ba", "2d", "1/3", "2/3", 0.2084], ["Ba", "2d", "1/3", "2/3", 0.5708], ["Nb", "2c", 0, 0, 0.3169], ["Nb", "2d", "1/3", "2/3", 0.8949], ["O", "3e", 0.5, 0, 0], ["O", "6i", 0.1634, 0.8366, 0.387], ["O", "6i", 0.1697, 0.8303, 0.8082]], "relaxed_in": "r²SCAN", "starting_structure": "a measured one from the Crystallography Open Database"}, "ground_state": {"method": "r²SCAN", "program": "dft", "energy_above_hull_meV_per_atom": 0, "magnetic_order": "none"}, "notes_on_the_results": {"notes": ["The bands are r²SCAN's, corrected by a fit to HSE06's own levels at 36 k-points. Near the edges the fit misses a point that is left out of it by about 5 meV, on average.", "The bands have a gap of 4.13 eV, against a gap of 3.19 eV in r²SCAN with spin–orbit coupling.", "Within 0.3 eV of their bottom, the conduction bands have minima at Γ (one valley), at A (one valley, 0.10 eV higher) and at A (one valley, 0.17 eV higher). Valleys with a barrier of under 15 meV between them count as one. Where two bands cross, the interpolation can make the crossing look like a valley.", "The sums count the calculated bands' states within 1.2 eV of the band edges, with BoltzTraP2's limit on the Fermi function's argument (fd._FD_XMAX) set to 60. For the second set, our script finds the mean squared velocity at each energy in bins of 0.005 meV, on up to eight randomly shifted k-meshes.", "BoltzTraP2 interpolated the bands from 116 k-points that symmetry leaves distinct, and misses further points near the edges by about 3 meV. The crystal's lattice planes lie up to 11.8 Å apart, so each k-point near a band edge was put on a line of 16 across the zone, at right angles to those planes. As a check, the sums were repeated with lines of half as many, and with a Fourier series that is smoother from one line to the next, each time with other random shifts. That changes the given tables of Seebeck coefficients and conductivities by 5% or less, with a coefficient's size taken as at least 86 μV/K and at most 500. The values along an axis are null wherever it conducts under 2% as well as the best, since the fit's errors of a few meV can exceed the bands' own dispersion along it.", "The values without an axis are for grains of all orientations side by side. It can conduct under 5% as well along c as it does at best, so the coefficient there is of little use.", "The highest power factor is sought among the dopings of 10¹⁷ to 10²¹ per cm³ that give the coefficient the carriers' own sign, and leave the Fermi level within 0.5 eV of the gap. At 300, 600 and 900 K it is still rising at one of those limits."]}, "run_times": {"this_property": ["r²SCAN+SOC single point with band energies, 5 runs (24 atoms, 36 k-points): from 13 s (bands at 6 k-points) to 89 s (bands at 42 k-points) on 16 vCPUs, summing to 4.1 min.", "Gaussian-process model of a hybrid's correction to the bands, 3 runs: 1 to 2 s each on 4 vCPUs (AMD EPYC), summing to 5 s.", "HSE06+SOC single point with band energies, 5 runs (24 atoms, 18 k-points, bands at 6 k-points, light settings): 76 s to 2.1 min each on 32 vCPUs (AMD EPYC), summing to 8.7 min.", "BoltzTraP2, band interpolation and Boltzmann transport, 3 runs (24 atoms, 21 bands): from 16 s (60 irreducible k-points) to 21 s (116 irreducible k-points) on 4 vCPUs (AMD EPYC), summing to 53 s.", "BoltzTraP2, band interpolation and search for valleys (24 atoms, 21 bands, 38 irreducible k-points): 3 s on 4 vCPUs (AMD EPYC).", "Together these used 5.8 vCPU-hours."]}}